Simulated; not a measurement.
{"formula": "Dy2V2O7", "space_group": "Fd-3m", "property": "Bader charges", "method": {"name": "r²SCAN+U (U = 1 eV on V), with Bader's analysis of the density", "program": "our DFT code", "known_error": "In our tests on ten compounds of lanthanides with 4f in the core, our DFT code's charge on the lanthanide was 0.03 to 0.08 e higher than VASP's, and no other element's differed by more."}, "notes": ["Sites are numbered by element in the order of the structure's list, and are given only where an element's atoms differ by 0.05 e or more.", "A Bader charge is not an oxidation state: in a salt it's usually smaller, and in an alloy it also counts how the atoms share the space.", "Our own script averages the atoms' charges, and gives any maximum of the density on a bond between two like atoms of a non-metal or metalloid to those atoms.", "The remaining notes are on the crystal's structure and ground state.", "Dy is calculated as trivalent, with its 4f electrons held in the core, so their moment and levels are left out. Its PAW file is pslibrary's, regenerated with an added f projector that was set by agreement with VASP.", "r²SCAN+U can choose the wrong magnetic order, or give one to a crystal that really has none.", "A U can give moments to a compound with one d electron that really has none, as it does the metal SrVO₃, and VO₂, whose ions really pair."], "caution": "The crystal's structure or ground state is in some doubt; see the notes after the results.", "values": {"mean_charges_e": {"Dy": 2.22, "V": 2.26, "O": -1.28}, "charges_of_unlike_sites_e": {"O1": -1.41, "O2": -1.26}, "mean_basin_volumes_Å3": {"Dy": 12.8, "V": 7.0, "O": 12.2}}, "structure": {"origin_choice": 2, "cell": {"a": 9.994}, "sites": [["Dy", "16c", 0, 0, 0], ["V", "16d", 0.5, 0.5, 0.5], ["O", "8a", 0.125, 0.125, 0.125], ["O", "48f", 0.4197, 0.125, 0.125]], "relaxed_in": "r²SCAN+U (U = 1 eV on V)", "starting_structure": "a calculated one from the Materials Project"}, "ground_state": {"method": "r²SCAN+U", "program": "our DFT code", "energy_above_hull_meV_per_atom": 46, "magnetic_order_without_4f_moments": "ferromagnetic"}, "notes_on_the_results": {"notes": ["The remaining notes are on the crystal's structure and ground state.", "Learned potentials relaxed some other structures of this formula and put them higher, and DFT didn't calculate them, so one may still be lower."]}, "run_times": {"this_property": ["Our DFT code, r²SCAN+U single point with Bader charges (22 atoms, 6×6×6 k-mesh, spin-polarised): 49 s on 4 vCPUs (AMD EPYC)."]}}